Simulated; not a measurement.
{"formula": "InGa3N4", "space_group": "P3m1", "property": "point defect", "of": {"defect": "Si on Ga's site", "site": ["Ga", "1b", "1/3", "2/3", 0.7387]}, "method": {"name": "DD-RSH-CAM supercell at one k-point, with the atoms held where r²SCAN left them after a search in PBEsol, and corrected for its size", "program": "VASP 6.6.1, with our DFT code for the band gap and the permittivities, and pydefect 0.10.1 for the correction", "known_error": "Seventeen donors' levels were 0.19 eV from measured ones on average, but the six deeper than 0.1 eV were 0.4 off and the worst 1.7."}, "notes": ["Charges from +1 to −1 were calculated, in a supercell of 72 atoms whose images lie 9.8 Å apart. There, at one mean-value k-point, away from Γ, VASP relaxed twelve defect structures with PBEsol, and then, with r²SCAN, the best at each charge that the defect held. A relaxation stops, often at its first step in the second functional, once it is predicted to gain under 4 meV more in the first or 8 meV in the second, and that gain is counted. One that runs out of steps may have up to 50 meV left. The size correction (after Kumagai and Oba) uses a static permittivity of 10.8 to 11.2 by axis. Of three sites it is on the one that is lowest at a charge of +1, by 0.27 and 0.39 eV in PBEsol. Its other charges were started only there, and on another site its levels may differ.", "Only the nearest neighbours are listed, so longer bonds may be left out.", "A shallow level's depth isn't the hybrid's own, since the model takes its mass and permittivity from the study in r²SCAN."], "caution": "Some of these results are doubtful; see the notes after them.", "structure": {"cell": {"a": 3.267, "c": 10.718}, "sites": [["In", "1a", 0, 0, 0], ["Ga", "1a", 0, 0, 0.4997], ["Ga", "1b", "1/3", "2/3", 0.2605], ["Ga", "1b", "1/3", "2/3", 0.7387], ["N", "1a", 0, 0, 0.2031], ["N", "1a", 0, 0, 0.6814], ["N", "1b", "1/3", "2/3", 0.4422], ["N", "1b", "1/3", "2/3", 0.9181]], "relaxed_in": "r²SCAN", "starting_structure": "a calculated one from the Alexandria database"}, "values": {"host_band_gap_eV": 2.09, "stable_charges": [1, 0], "transition_levels": [{"charges": "+1/0", "above_valence_band_eV": 2.07, "below_conduction_band_eV": 0.02, "kind": "shallow donor"}]}, "ground_state": {"method": "r²SCAN", "program": "our DFT code", "energy_above_hull_meV_per_atom": 64, "magnetic_order": "none"}, "notes_on_the_results": {"notes": ["VASP then ran DD-RSH-CAM on two of the defect's structures and on the perfect cell, with the atoms held. Those are the states that were stable in r²SCAN or might become so, and the hybrid hasn't tested any other charge. The valence-band top is the perfect cell's highest level, moved by r²SCAN's step from its k-point to the true top, and the gap of 2.1 eV is DD-RSH-CAM's by our DFT code. DD-RSH-CAM's share of exact exchange falls from 100% at short range to 16% at long range, which is the inverse of the crystal's electronic permittivity, and is half way between at 0.3 Å.", "As the Fermi level rises through the gap, the defect's charge goes from +1 to 0. (+1/0) is shallow: no deeper state of its electron was found, and a hydrogen-like model with a calculated band mass of 0.15 free-electron masses binds it by roughly 0.017 eV. No negative state was found to be stable in the gap.", "Counting from the valence-band top, the study from r²SCAN's energies, in HSE06's gap of 1.9 eV, has (+1/0) shallow, about 0.017 eV from the conduction-band bottom by a hydrogen-like model.", "At a charge of +1, it has 4 N at 1.74 to 1.81 Å, where Ga had 4 N at 1.92 to 1.98 Å.", "In DD-RSH-CAM some of the charge is in a band at a charge of 0, so that state is left out.", "At a charge of −1 the extra electrons spread widely from each of the search's usual starting structures that settled in PBEsol, whose conduction band lies too low. So four distorted starting structures were relaxed again at a k-point where that band lies 0.77 eV higher. None gave a settled structure with those electrons localised in the gap. A DX centre isn't ruled out.", "These further numbers aren't settled. A state at a charge of 0 isn't counted, since some of the charge is in a band. If it is counted, then by DD-RSH-CAM's own states, at +1 and 0, (+1/0) lies 0.65 eV inside the conduction band. The energy of so spread an electron depends on the cell. At its one k-point, the perfect crystal's lowest empty level lies 1.21 eV above the conduction-band bottom, and the electron gains up to 0.31 eV by exchange with itself.", "The remaining notes are on the crystal's structure and ground state.", "At its size, the gap in r²SCAN is typically 20 to 40% too narrow, by our tests, and can be under half the real one."]}, "run_times": {"this_property": ["Our DFT code, r²SCAN DFPT permittivity and Born charges with their ground state (8 atoms, 225 k-points, 972-point k-mesh for the density and further k-points of its own for the field's response): 67 s on 16 vCPUs (AMD EPYC).", "Our DFT code, RPA@r²SCAN dielectric matrix at one q-point with its ground state (8 atoms, 9 k-points, 889 empty bands, 150 eV screening cutoff): 14 s on 4 vCPUs (AMD EPYC).", "Our DFT code, DD-RSH-CAM single point (8 atoms, 192 k-points): 38 s on 16 vCPUs (AMD EPYC).", "Our DFT code, r²SCAN single point (8 atoms, 144 k-points): 4 s on 4 vCPUs (AMD EPYC).", "Our DFT code, HSE06 single point (8 atoms, 192 k-points): 21 s on 16 vCPUs (AMD EPYC).", "Our DFT code, r²SCAN single point with band energies (8 atoms, 225 k-points, bands at 4 k-points): 5 s on 4 vCPUs (AMD EPYC).", "Our DFT code, r²SCAN DFPT Γ-point phonons, permittivity and Born charges with their ground state (8 atoms, 225 k-points, 972-point k-mesh for the density and further k-points of its own for the field's response): 68 s on 16 vCPUs (AMD EPYC).", "pydefect, finite-size charge corrections, 12 runs: 2 to 3 s each on 4 vCPUs (AMD EPYC), summing to 31 s.", "Its runs, timed or not, include those on the perfect crystal, and the semilocal search for the defect's structures."]}}